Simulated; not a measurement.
{"property": "migration barrier of a dopant or an impurity", "host": "Si2N2O", "host_structure": "orthorhombic", "guest": "V", "defect": "interstitial V", "charge": 2, "unpaired_electrons": 3, "choice_of_charge": "A rough first look in r²SCAN tried the charges +5, +4, +3 and +2, and set aside +5 and +4, for which it had no lowest form that held its carriers. This one was taken as the lowest of the rest over part of the gap. It needn't be the stable one at a given Fermi level.", "definition": "The highest point of the lowest path that was found on which the guest can travel without end in at least one direction, counted from the defect's lowest form (a form is a relaxed local minimum), at a fixed charge and spin. As for diffusion in equilibrium, the path needn't pass through that form, though a guest that starts there has to get out of it first. The guest may take a host atom's site while that atom stays beside it (within 3.3 Å for the lowest form, unless the path has a lower one, and about 4.7 Å on the way, or 0.3 Å more in the larger cell). It leaves out the energy to form the defect, and any trapping at others.", "method": "Plane-wave PAW DFT in our DFT code, on the host's r²SCAN lattice, with the supercell fixed and all atoms free. Forms were relaxed from many starts and joined by climbing-image elastic bands, in r²SCAN at 420 eV, in 80 sites with one mean-value k-point. The search then went on from its low forms and hops in 240 sites with the Γ point. In all it took 85 relaxations and 45 bands in r²SCAN. r²SCAN's barrier is from single points on the deciding structures, at 520 eV with one mean-value k-point. HSE06's adds to each of those the change from r²SCAN to HSE06 in the 80-site cell, where both relaxed the forms and the bands. HSE06 had no search of its own. The number of unpaired electrons was held, and a path on which it changes could be lower. A charged cell has a uniform background, and no correction, which would nearly cancel in a barrier. There is no zero-point, thermal, spin–orbit or added dispersion term.", "known_errors": "Against measured barriers of interstitials, r²SCAN missed 13 in covalent semiconductors, mostly silicon, by 0.11 eV on average (at worst 0.75 too low); 5 of H, Li and He in TiO₂, SnO₂ and In₂O₃ by 0.42 eV on average (at worst 1.15 too low); and 10 loosely measured ones, most in nitrides, by 0.43 eV on average (at worst 1.15 too low). HSE06 did about as well. None was of a halogen or in HfO₂, ZrO₂ or Al₂O₃, and a measured barrier can include trapping or be along a harder direction. The search can miss a lower form or path. A second one, with other random starts and twice the effort, moved 3 of 97 barriers by over 0.1 eV. VASP, on the same structures, came within 0.02 eV of 18 r²SCAN barriers of closed-shell defects in hosts with a gap, on average, and 0.11 at worst.", "migration_barrier_eV": {"r2SCAN": 0.7, "HSE06": 0.64}, "r2SCAN_barrier_is_for_travel": "along [0 0 1]", "directions": {"about": "These are r²SCAN's as relaxed, and those by extent count from form A. Directions and planes are in the conventional cell, and stand for their equivalents, which together may span more dimensions than one path does. All but the lowest had a lighter search, and so are upper bounds.", "r2SCAN_barriers_by_extent_of_travel_eV": {"along [0 0 1]": 0.7}}, "path": {"about": "Structures and energies here are r²SCAN's as relaxed, before the final single points, and energies count from form A. A letter stands for all of a form's copies by symmetry, and a hop may be taken either way. Up to five of the lowest forms are listed, with those on the path. Other atoms than those named may lie well off their sites.", "forms": {"A": {"r2SCAN_energy_eV": 0.0, "is": "V between the sites. Nearest to the guest are 3 O at 2.20 to 2.44 Å and 2 N at 2.25 Å."}, "B": {"r2SCAN_energy_eV": 0.1, "is": "V between the sites. Nearest to the guest are 3 O at 2.15 to 2.25 Å, 2 N at 2.20 Å and 1 O at 2.62 Å."}, "C": {"r2SCAN_energy_eV": 4.8, "is": "V 0.3 Å from a site of Si, with a displaced Si atom 2.8 Å from it. Nearest to the guest are 2 N at 1.84 to 1.85 Å, 1 O at 1.95 Å and 1 N at 2.13 Å."}}, "hops": [{"hop": 1, "between": ["A", "A"], "largest_moves": "V by 2.9 Å", "r2SCAN_energies_along_it_eV": [0.0, 0.02, 0.23, 0.54, 0.7, 0.39, 0.18, 0.0], "is_the_highest": true, "its_moments_or_occupations_change_on_the_way": true}], "a_sequence_of_hops_that_repeats": [1], "at_the_highest_saddle": "Nearest to the guest are 2 O at 2.00 to 2.12 Å and 2 N at 2.32 to 2.48 Å."}, "r2SCAN_as_relaxed_by_sites_in_the_supercell_eV": {"80": 0.68, "240": 0.7, "80, for the larger cell's form and saddle": 0.66}, "structures": {"about": "The cells are the host's r²SCAN ones. The atoms are those within 4.5 Å of the guest, in Å from it, as r²SCAN relaxed them. The saddle needn't lie beside the lowest form.", "space_group": "Cmc2_1 (36)", "conventional_cell_ang": [[8.884, 0.0, 0.0], [0.0, 5.501, 0.0], [0.0, 0.0, 4.856]], "supercell_ang": [[8.884, 11.003, 0.0], [8.884, -11.003, 0.0], [8.884, 0.0, -14.568]], "lowest_form": ["V 0.00 0.00 0.00", "O 0.00 -0.67 -2.10", "N -1.84 -1.23 -0.34", "N 1.85 -1.23 -0.34", "O 0.01 2.31 0.17", "O 0.00 -0.73 2.33", "N -2.40 1.43 -0.39", "N 2.41 1.43 -0.39", "Si -1.61 -1.14 -2.09", "Si 1.62 -1.13 -2.09", "Si -2.92 -0.03 0.39", "Si 2.93 -0.03 0.39", "O 0.00 -3.13 0.11", "Si -1.59 2.75 0.39", "Si 1.60 2.75 0.39", "N -2.50 0.12 2.04", "N 2.51 0.13 2.04", "Si -1.57 -2.83 0.39", "Si 1.58 -2.83 0.39", "Si -1.57 -1.12 2.79", "Si 1.58 -1.12 2.79", "N -2.50 0.11 -2.82", "N 2.51 0.11 -2.82", "N -1.93 -2.64 2.05", "N 1.94 -2.64 2.05", "Si -2.85 1.63 -2.07", "Si 2.86 1.63 -2.07", "N -1.95 2.87 2.05", "N 1.96 2.88 2.05", "N -1.91 -2.64 -2.81", "N 1.91 -2.64 -2.81", "Si -2.89 1.64 2.81", "Si 2.89 1.64 2.81", "N -1.92 2.86 -2.82", "N 1.93 2.86 -2.82", "O -4.45 -0.38 0.09", "O 4.46 -0.38 0.09"], "highest_saddle": ["V 0.00 0.00 0.00", "O 0.07 -1.44 1.39", "O 0.06 1.82 -1.08", "N -2.18 -0.32 0.75", "N 2.34 -0.34 0.74", "Si -1.56 -1.72 1.62", "Si -1.55 2.28 -0.89", "Si 1.71 -1.72 1.61", "N -1.74 -1.72 -1.59", "Si 1.68 2.26 -0.89", "Si -2.79 -0.52 -0.89", "N 1.95 -1.76 -1.61", "N -2.43 1.00 -1.63", "Si 2.93 -0.54 -0.89", "N -1.85 2.38 0.80", "N 1.97 2.36 0.80", "N 2.55 0.98 -1.63", "Si -2.77 1.14 1.58", "Si 2.91 1.13 1.57", "Si -1.50 -3.30 -0.86", "N -1.92 -3.15 0.80", "O 0.09 -1.27 -3.57", "O 0.08 -3.64 -1.05", "Si 1.66 -3.32 -0.87", "N 2.07 -3.16 0.80", "Si -1.48 -1.62 -3.32", "Si 1.65 -1.64 -3.32", "N -2.41 0.97 3.24", "O 0.07 1.88 3.72", "N -1.91 -1.79 3.26", "N 2.55 0.96 3.23", "N 2.06 -1.80 3.25", "O 0.07 4.21 1.31", "Si -1.49 3.90 1.58", "Si -2.81 1.14 -3.32"]}, "warnings_in_any_run_including_those_set_aside": {"cutoff_below_recommended": "The cutoff of 420 eV is below the recommended 500 eV.", "changed_orbitals": "An atom's p, d or f electrons moved to other orbitals or atoms between two SCF runs.", "changed_spin": "The magnetic moment of an atom or the cell changed by 0.6 Bohr magnetons between two SCF runs.", "neb_electronic_states": "The barrier may be based on energies from two different electronic states.", "neb_end_point": "The first end point is at least 0.014 eV higher than another geometry on the same side of the energy maximum, so the barrier from this end point is underestimated."}, "run_times": ["a first look at one charge, with several r²SCAN relaxations side by side, in our DFT code (81 atoms): 414 s on 16 vCPUs (AMD EPYC).", "a stretch of the search, which is many r²SCAN relaxations and elastic bands, in our DFT code, 3 runs (81 to 241 atoms): 2,083 to 6,923 s each on 16 vCPUs (AMD EPYC).", "r²SCAN single point, in our DFT code, 4 runs (81 atoms): 13 to 29 s each on 16 vCPUs (AMD EPYC).", "r²SCAN single point, at the higher cutoff and on the finer mesh, in our DFT code, 3 runs (241 atoms): 115 to 134 s each on 16 vCPUs (AMD EPYC).", "relaxations in r²SCAN and then in HSE06, in our DFT code, 2 runs (81 atoms): 120 to 123 s each on 16 vCPUs (AMD EPYC).", "elastic bands in r²SCAN and then in HSE06, with their ends' relaxations, in our DFT code (81 atoms): 1,440 s on 16 vCPUs (AMD EPYC).", "HSE06 single point, in our DFT code (81 atoms): 119 s on 16 vCPUs (AMD EPYC)."]}